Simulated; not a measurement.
{"formula": "ZnO", "space_group": "Fm-3m", "property": "relaxed structure and formation energy", "method": {"name": "r²SCAN", "program": "dft", "known_error": "On oxides and halides in our tests, it missed measured formation enthalpies by 0.07 eV per atom and volumes by 1% on average. Its competing phases and elements may have used any of our builds. Put on one zero, their energies agreed within 0.13 meV per atom in nine of ten, but about one magnetic run in fifty ended in another state."}, "notes": ["A learned potential took the relaxation's first steps, and DFT finished it. No distortion of lower symmetry was looked for, except any that an order of spins or orbitals brings, so the crystal may be unstable against one.", "The hull is built from a list of measured and predicted phases of these elements, in the same method. Most of those were relaxed by a learned potential and then loosely by DFT, which in a few left the potential's cell as it was.", "The formation energy is relative to hcp Zn and O₂ molecules.", "A real form can lie above another if it is made at high pressure or temperature. DFT can also misrank two forms, as r²SCAN puts rutile above anatase, and hcp Co above bcc.", "The gap of an oxide of Zn, Cd, In or tetravalent Sn in r²SCAN is often half the real one."], "structure": {"cell": {"a": 4.267}, "sites": [["Zn", "4a", 0, 0, 0], ["O", "4b", 0.5, 0.5, 0.5]], "relaxed_in": "r²SCAN", "before_relaxation": {"source": "a calculated one from the Materials Project", "space_group": "Fm-3m", "cell": {"a": 4.339}, "sites": [["Zn", "4a", 0, 0, 0], ["O", "4b", 0.5, 0.5, 0.5]]}}, "values": {"formation_energy_eV_per_atom": -1.533, "energy_above_hull_meV_per_atom": 103, "cohesive_energy_eV_per_atom": 3.69, "band_gap_eV": 1.57, "gap_is_direct": false, "least_direct_gap_eV": 3.01, "density_g_per_cm3": 6.96, "volume_Å3_per_atom": 9.71, "magnetic_order": "none", "dimensions_of_bonding": 3, "is_polar": false, "nearest_neighbours_Å": {"Zn–O": 2.13}, "neighbours": {"Zn": "6 O at 2.13 Å [ZnO₆ octahedron]", "O": "6 Zn at 2.13 Å"}, "shortest_distances_of_other_pairs_Å": {"Zn–Zn": 3.02}, "lowest_mixture_of_other_formulas": [{"formula": "ZnO2", "space_group": "Pa-3", "share_of_atoms": 0.75, "formation_energy_eV_per_atom": -0.887, "structure_is_from": "the Materials Project"}, {"formula": "Zn", "share_of_atoms": 0.25}], "energy_above_that_mixture_meV_per_atom": -868}, "measured": ["The measured bulk modulus is 191 GPa, at 300 K, by x-ray diffraction under pressure, on a polycrystal, the lower of two fits, the other giving 201 GPa (Decremps et al., Europhysics Letters, 2000).", "The measured linear thermal expansion is 15.9 × 10⁻⁶/K, at 298 K, by synchrotron x-ray diffraction, on a nanocrystalline sample (Sokolov et al., arXiv:1303.2216, 2013).", "Measured on ZnO (wurtzite, P63mc): band gap 3.2 eV.", "Measured on ZnO (wurtzite, P63mc): band gap 3.37 eV.", "Measured on ZnO (phase not stated): band gap 3.2 eV (near room temperature).", "Measured on ZnO (P63mc): band gap 3.37 eV (powder, 10 K, photoluminescence).", "Measured on ZnO (wurtzite, P63mc): band gap 3.37 eV (bulk).", "Measured on ZnO (P63mc): band gap 3.28 eV (powder, 300 K, photoluminescence).", "Measured on ZnO (P63mc): cohesive energy 728.18 kJ/mol (enthalpy of atomisation at 298.15 K).", "Measured on ZnO (P63mc): cohesive energy 3.78 eV per atom (heats of formation).", "Measured: density 6.91 g/cm³ (rock salt).", "Measured on ZnO (P63mc): formation enthalpy -348 kJ/mol, or -1.8 eV/atom (298 K).", "Measured on ZnO (P63mc): formation enthalpy -83.17 kcal/mol (powder, 298 K, inactive, BET 0.5 m2/g).", "Measured on ZnO (P63mc): formation enthalpy -348.28 kJ/mol (298.15 K).", "Measured on ZnO (P63mc): volume 11.90 Å³/atom (293 K, diffraction).", "Measured on ZnO (P63mc): volume 11.90 Å³/atom (298 K, diffraction)."], "notes_on_the_results": {"notes": ["Through its 6 O, Zn shares edges with 12 Zn, and corners with 6 Zn (Zn–O–Zn 180°).", "The crystal lies 103 meV per atom above another structure of this formula, a measured one (COD 2300450) in space group P6_3mc. That structure has a formation energy of −1.636 eV per atom and 11.8 Å³ per atom, and is listed with 4 atoms in its primitive cell. On its own mesh of k-points, that structure's gap is 1.2 eV in r²SCAN.", "The relaxed crystal is itself among the listed phases, one from the Materials Project, and the Materials Project or the COD lists a sample in its space group.", "No moments survive from a start with parallel spins.", "The band gap is indirect, from L to Γ. The least direct gap lies at Γ."]}, "run_times": {"relaxation_and_ground_state": ["r²SCAN single point, 2 runs (2 atoms): 3 s (432 k-points, spin-polarised) and 5 s (12×12×12 k-mesh) on 4 vCPUs (AMD EPYC).", "r²SCAN relaxation (2 atoms, 432 k-points, 5 steps): 7 s on 4 vCPUs (AMD EPYC).", "r²SCAN single point with band energies, 2 runs (2 atoms, 432 k-points): 4 s (bands at 5 k-points) and 5 s (bands at 108 k-points) on 4 vCPUs (AMD EPYC).", "Together these used 96 vCPU-seconds."]}}